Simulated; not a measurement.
{"formula": "LaIrZn11", "space_group": "C2/m", "property": "optical response and colour of a metal", "method": {"name": "r²SCAN", "program": "dft", "known_error": "In our tests on 21 metals, its reflectance near 633 nm missed the measured one by 4 percentage points in the median, but by 19 to 28 in copper, TiN and AuAl₂, and in an earlier test by 38 in VN."}, "notes": ["The spectrum is that of independent particles, without local fields or spin–orbit coupling. The free electrons' damping isn't calculated, but taken as 0.1 eV. The transitions between bands are smeared by 0.1 eV, and their lifetimes, which would smooth peaks and dips, are left out.", "A reflectance is a flat surface's at normal incidence, and the colour is that of its mirror reflection in daylight. They and ε are means over polarisations. The film is free-standing and has that mean ε, and the sunlight is AM1.5G. The sphere is far smaller than the wavelength, and a value for a range is a mean over photon energy.", "r²SCAN misplaces the f levels of La, so the transitions from or to them are unreliable.", "The lowest plasmon is taken as the first energy at which ε₁ rises through zero with an ε₂ under 2, or under 5 if that zero is sharp. The strongest peak of energy loss can lie far higher. Over 8 eV ε₁ often grazes zero, so the plasmon can be many eV wide, and another zero could have counted. Its energy hasn't been tested against measurement."], "values": {"unscreened_plasma_energy_of_free_electrons_eV": 4.14, "least_unscreened_plasma_energy_over_polarisations_eV": 3.29, "polarisation_of_plasmon_and_onset": "in the direction in which the crystal conducts best", "lowest_plasmon_eV": 12.74, "interband_onset_eV": null, "reflectance_percent": {"450 nm": 60, "550 nm": 59, "633 nm": 61, "650 nm": 62}, "permittivity_at_633_nm": {"ε1": -6.1, "ε2": 21}, "interband_ε2": {"0.5 eV": 108, "0.75 eV": 70, "1 eV": 49, "1.25 eV": 39, "1.5 eV": 32, "2 eV": 20, "3 eV": 15, "5 eV": 7.3}, "plasmonic_quality_−ε1/ε2_at_633_nm": 0.3, "colour_CIELAB": {"L*": 81, "a*": 1, "b*": -1, "C*": 1}, "sunlight_absorbed_by_an_opaque_piece_percent": 34, "daylight_through_a_10_nm_film_percent": 20, "width_of_hyperbolic_range_eV": 0.0, "absorption_of_a_small_sphere_in_water_um2_per_um3": {"400 to 700 nm": 14, "700 to 1350 nm": 3.9}, "mean_interband_ε2_from_800_to_2500_nm": 55}, "structure": {"cell": {"a": 5.073, "b": 12.752, "c": 6.811, "beta": 111.5}, "sites": [["La", "2a", 0, 0, 0], ["Ir", "2c", 0, 0, 0.5], ["Zn", "2d", 0, 0.5, 0.5], ["Zn", "4e", 0.25, 0.25, 0], ["Zn", "8j", 0.1154, 0.3854, 0.2269], ["Zn", "8j", 0.1597, 0.1765, 0.3591]], "relaxed_in": "r²SCAN", "starting_structure": "a calculated one from the Alexandria database"}, "ground_state": {"method": "r²SCAN", "program": "dft", "energy_above_hull_meV_per_atom": 32, "magnetic_order": "none"}, "notes_on_the_results": {"notes": ["The free electrons' plasma energy is 4.14 eV (4.7 nearly perpendicular to the bc plane, 4.3 at 9° from c and 3.3 along b). The plasmon is given for light polarised in the direction in which the crystal conducts best. With the transitions between bands, the lowest plasmon lies at 12.74 eV, where that polarisation's ε₁ rises through zero and ε₂, with the free electrons' part, is 0.95.", "For light polarised in the direction in which the crystal conducts best, the ε₂ of the transitions between bands is already over 1 at 0.3 eV, the lowest energy that is looked at, so no onset is given. A clear window, in which it stays under 1 just above the plasmon, is looked for only where the plasmon lies under 5 eV.", "At 633 nm, depending on the polarisation, the reflectance runs from 57 to 66%, a contrast of 9 points.", "The absorption of a small sphere of it in water has no strong, clear peak between 0.5 and 5 eV, but rises to 66 μm² per μm³ by 5 eV. The sphere's plasmon needs ε₁ near −3.5 and a small ε₂.", "From 0.64 eV to 0.74 eV, ε₁ is negative for one polarisation and positive for another. But to count as hyperbolic it has to be larger in size than ε₂ in both, and no such range is 0.05 eV wide. Within that stretch it comes nearest at 0.68 eV, where ε is −45 + 81i at 9° from c and 1.1 + 74i along b."]}, "run_times": {"this_property": ["r²SCAN single point with independent-particle optics (13 atoms, 375 k-points, 161 bands, k·p interpolation between the k-points): 77 s on 16 vCPUs (AMD EPYC)."]}}